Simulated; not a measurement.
{"formula": "TaNbO5", "space_group": "P2_1/c", "property": "orbital make-up of the electronic states", "method": {"name": "r²SCAN, with Löwdin's projections of the states", "program": "our DFT code", "known_error": "In our tests on 61 crystals, our DFT code and VASP agreed within 0.05 eV on a centre and 1 point on a share nine times in ten, but another choice of orbitals often changes a share by 10 to 60% of itself, and typically moves a centre by 0.1 eV, or by 0.3 for an early metal's d and 0.7 for a metal's p."}, "notes": ["Our DFT code projects the states on free atoms' orbitals, made orthogonal by Löwdin's method, and our own script averages over energy, so counts and shares are approximate.", "A shell's centre is the mean energy of the middle 80% of its filled states, over all its element's atoms, and its marks are the means around their 10% and 90% points. Its count includes its share of the bonds, so a formally empty shell has one too.", "What a shell has below the lowest energy that is counted, as in the 2s bands of N, O and F, is left out, so its count can be short.", "Energies are from the valence-band top, and states are counted down to −12 eV. A shell may have gaps between its marks, so its centre is a mean and needn't be a level. Weight in a distant band can pull a mark far out, and the centre too.", "The shares of the highest filled and the lowest empty state are means over any states that are degenerate with them. Those within 0.3 eV can differ, since a flatter band nearby can outweigh that state.", "The rest of the states lies in shells that aren't named, such as most elements' outer s, or in no orbital, as between the atoms. Most metals' empty p shells aren't projected on, so their neighbours' counts and shares take in part of that weight.", "These states are calculated without spin–orbit coupling, which would split Ta 5d.", "The remaining notes are on the crystal's structure and ground state.", "Another structure of this formula, one from our own calculations in space group P-1, lies 86 meV per atom below the crystal.", "In a wide-gap oxide of Ti, V, Nb, Ta, Mo or W, the gap in r²SCAN is typically 0 to 15% below the measured edge of absorption, by our tests."], "structure": {"cell": {"a": 14.183, "b": 5.681, "c": 14.202, "beta": 120.06}, "sites": [["Ta", "4e", 0.1554, 0.2386, 0.0942], ["Ta", "4e", 0.3451, 0.7371, 0.939], ["Nb", "4e", 0.0554, 0.7433, 0.2032], ["Nb", "4e", 0.4451, 0.2425, 0.1478], ["O", "4e", 0.0054, 0.0227, 0.2433], ["O", "4e", 0.0767, 0.2439, 0.4438], ["O", "4e", 0.116, 0.0175, 0.6518], ["O", "4e", 0.1247, 0.5392, 0.6378], ["O", "4e", 0.1962, 0.7527, 0.3404], ["O", "4e", 0.3037, 0.2442, 0.6427], ["O", "4e", 0.383, 0.5199, 0.5362], ["O", "4e", 0.379, 0.0417, 0.5128], ["O", "4e", 0.422, 0.7368, 0.3658], ["O", "4e", 0.4955, 0.521, 0.2378]], "relaxed_in": "r²SCAN", "starting_structure": "a calculated one from the Materials Project"}, "values": {"filled_shells": {"Ta 5d": {"electrons_per_atom": 2.4, "centre_eV": -3.03, "lower_mark_eV": -4.6, "upper_mark_eV": -1.6}, "Nb 4d": {"electrons_per_atom": 2.4, "centre_eV": -3.56, "lower_mark_eV": -5.0, "upper_mark_eV": -1.8}, "O 2p": {"electrons_per_atom": 4.8, "centre_eV": -2.08, "lower_mark_eV": -4.3, "upper_mark_eV": -0.4}}, "shares_within_0.3_eV_of_the_valence_band_top_percent": {"O 2p": 98, "Ta 5d": 1, "Nb 4d": 1, "the rest": 1}, "shares_within_0.3_eV_of_the_conduction_band_bottom_percent": {"Nb 4d": 75, "Ta 5d": 14, "O 2p": 8, "the rest": 2}, "shares_of_the_highest_filled_state_percent": {"O 2p": 99, "the rest": 1}, "shares_of_the_lowest_empty_state_percent": {"Nb 4d": 74, "Ta 5d": 21, "O 2p": 4, "the rest": 1}}, "ground_state": {"method": "r²SCAN", "program": "our DFT code", "energy_above_hull_meV_per_atom": 89, "magnetic_order": "none"}, "run_times": {"this_property": ["Our DFT code, r²SCAN single point with density of states (56 atoms, 45 k-points, 250-point k-mesh for the density of states): 5.8 min on 16 vCPUs (AMD EPYC)."]}}